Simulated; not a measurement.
{"formula": "BaYAgTe3", "space_group": "C2/m", "property": "Bader charges", "method": {"name": "r²SCAN+rVV10, with Bader's analysis of the density", "program": "our DFT code", "known_error": "In our tests on over 100 crystals, our DFT code's and VASP's mean charges of an element differed by 0.01 e in the median, and by about 0.3 e at most, in perchlorates, where our DFT code's match a calculation with all the electrons."}, "notes": ["Sites are numbered by element in the order of the structure's list, and are given only where an element's atoms differ by 0.05 e or more.", "A Bader charge is not an oxidation state: in a salt it's usually smaller, and in an alloy it also counts how the atoms share the space.", "Our own script averages the atoms' charges, and gives any maximum of the density on a bond between two like atoms of a non-metal or metalloid to those atoms.", "The values leave out spin–orbit coupling.", "The remaining notes are on the crystal's structure and ground state.", "r²SCAN+rVV10 puts Cu's and Ag's filled d levels too high, so such a compound's gap is typically 0.6 to 1.1 eV too narrow, and can close.", "With spin–orbit coupling a gap in r²SCAN+rVV10 is usually too narrow, so it needn't be nearer the real one than the gap without."], "structure": {"cell": {"a": 19.639, "b": 4.495, "c": 9.205, "beta": 102.44}, "sites": [["Ag", "4i", 0.0333, 0, 0.7091], ["Ba", "4i", 0.3682, 0, 0.9298], ["Y", "4i", 0.3359, 0, 0.416], ["Te", "2a", 0, 0, 0], ["Te", "2d", 0, 0.5, 0.5], ["Te", "4i", 0.1736, 0, 0.3632], ["Te", "4i", 0.1809, 0, 0.8175]], "relaxed_in": "r²SCAN+rVV10", "starting_structure": "a calculated one from the Open Quantum Materials Database"}, "values": {"mean_charges_e": {"Ag": 0.15, "Ba": 1.4, "Y": 1.87, "Te": -1.14}, "charges_of_unlike_sites_e": {"Te1": -1.05, "Te2": -0.88, "Te3": -1.29, "Te4": -1.17}, "mean_basin_volumes_Å3": {"Ag": 24.6, "Ba": 28.0, "Y": 16.6, "Te": 43.1}}, "ground_state": {"method": "r²SCAN+rVV10", "program": "our DFT code", "energy_above_hull_meV_per_atom": 62, "magnetic_order": "none"}, "notes_on_the_results": {"notes": ["The remaining notes are on the crystal's structure and ground state.", "The crystal lies 62 meV per atom above another structure of this formula, a measured one (COD 1509226) in space group Cmcm."]}, "run_times": {"this_property": ["Our DFT code, r²SCAN+rVV10 single point with Bader charges (12 atoms, 108 k-points): 17 s on 16 vCPUs (AMD EPYC)."]}}